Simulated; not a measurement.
{"formula": "Pd3Pt2In2", "space_group": "C2/m", "property": "plasma frequency and Fermi velocity", "method": {"name": "r²SCAN", "program": "The DFT code and BoltzTraP2 26.3.1", "known_error": "In our tests on 28 metals, its plasma frequencies missed the measured ones by 13% in the median and were mostly too high, most of all in the magnets Fe and FeSn, at 1.7 and 2.6 times the measured."}, "notes": ["BoltzTraP2 interpolated the bands from 1413 irreducible k-points. The sums over the Fermi surface are at 300 K, without spin–orbit coupling. The plasma frequency is Drude's, unscreened. All electrons are taken to have one mean free path λ, which isn't calculated. Correlations that make electrons heavier are left out."], "structure": {"cell": {"a": 8.851, "b": 4.019, "c": 6.525, "beta": 100.22}, "sites": [["Pd", "2a", 0, 0, 0], ["Pd", "4i", 0.2856, 0, 0.8513], ["Pt", "4i", 0.1389, 0, 0.4258], ["In", "4i", 0.4216, 0, 0.2702]], "relaxed_in": "r²SCAN", "starting_structure": "a calculated one from the Alexandria database"}, "values": {"plasma_frequency_eV": 5.2, "rms_fermi_velocity_1e5_m_per_s": 6.49, "resistivity_times_mean_free_path_1e-16_ohm_m2": 12.8, "lowest_plasma_frequency_eV": 4.4, "highest_plasma_frequency_eV": 6.07, "resistivity_times_mean_free_path_along_best_axis_1e-16_ohm_m2": 9.99, "resistivity_times_mean_free_path_along_worst_axis_1e-16_ohm_m2": 16.6}, "ground_state": {"method": "r²SCAN", "program": "dft", "energy_above_hull_meV_per_atom": 50, "magnetic_order": "none"}, "notes_on_the_results": {"notes": ["The plasma frequency is 6.07 eV at 7° from a, 5.00 along b and 4.40 at 7° from the normal to the ab plane, with a root mean square of 5.20. On their own k-mesh, these sums have 0.40 states per eV and atom at the Fermi level.", "The resistivity times λ is 9.99 × 10⁻¹⁶ Ω m² at 9° from a, 13.7 along b and 16.6 at 9° from the normal to the ab plane, with a harmonic mean of 12.8."]}, "run_times": {"this_property": ["r²SCAN single point with band energies, 5 runs (7 atoms, 400 k-points): from 9 s (bands at 199 k-points) to 20 s (bands at 513 k-points) on 16 vCPUs (AMD EPYC), summing to 75 s.", "BoltzTraP2, band interpolation and Boltzmann transport, 3 runs (7 atoms, 5 bands): from 13 s (199 irreducible k-points) to 21 s (1,413 irreducible k-points) on 4 vCPUs (AMD EPYC), summing to 48 s.", "Together these used 23 vCPU-minutes."]}}